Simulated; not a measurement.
{"formula": "Y6Ge2Te3Se", "space_group": "C2/m", "property": "orbital make-up of the electronic states", "method": {"name": "r²SCAN+rVV10, with Löwdin's projections of the states", "program": "our DFT code", "known_error": "In our tests on 61 crystals, our DFT code and VASP agreed within 0.05 eV on a centre and 1 point on a share nine times in ten, but another choice of orbitals often changes a share by 10 to 60% of itself, and typically moves a centre by 0.1 eV, or by 0.3 for an early metal's d and 0.7 for a metal's p."}, "notes": ["Our DFT code projects the states on free atoms' orbitals, made orthogonal by Löwdin's method, and our own script averages over energy, so counts and shares are approximate.", "A shell's centre is the mean energy of the middle 80% of its filled states, over all its element's atoms, and its marks are the means around their 10% and 90% points. Its count includes its share of the bonds, so a formally empty shell has one too.", "Energies are from the Fermi level, and states are counted down to −17 eV. A shell may have gaps between its marks, so its centre is a mean and needn't be a level. Weight in a distant band can pull a mark far out, and the centre too.", "Densities of states are of both spins, and are converged to about 5%, except beside narrow peaks and in dips. Those at the Fermi level are averaged over about 0.1 eV, so beside a steep edge they take in its tail.", "The rest of the states lies in shells that aren't named, such as most elements' outer s, or in no orbital, as between the atoms. Most metals' empty p shells aren't projected on, so their neighbours' counts and shares take in part of that weight.", "The d shell of Y is wide enough to take in part of the neighbours' states, so its weight in the filled states and at the Fermi level can be too high.", "These states are calculated without spin–orbit coupling, which would split Se 4p and Te 5p."], "structure": {"cell": {"a": 18.585, "b": 4.209, "c": 8.548, "beta": 104.47}, "sites": [["Y", "4i", 0.1645, 0, 0.6058], ["Y", "4i", 0.1735, 0, 0.066], ["Y", "4i", 0.4897, 0, 0.2577], ["Ge", "4i", 0.3336, 0, 0.1684], ["Te", "2a", 0, 0, 0], ["Te", "4i", 0.3366, 0, 0.6659], ["Se", "2c", 0, 0, 0.5]], "relaxed_in": "r²SCAN+rVV10", "starting_structure": "a calculated one from the Alexandria database"}, "values": {"filled_shells": {"Y 4d": {"electrons_per_atom": 2.0, "centre_eV": -3.16, "lower_mark_eV": null, "upper_mark_eV": -0.7}, "Ge 4s": {"electrons_per_atom": 1.3, "centre_eV": -8.43, "lower_mark_eV": -8.8, "upper_mark_eV": -7.4}, "Ge 4p": {"electrons_per_atom": 3.3, "centre_eV": -1.98, "lower_mark_eV": -3.4, "upper_mark_eV": -1.4}, "Te 5s": {"electrons_per_atom": 1.6, "centre_eV": -12.44, "lower_mark_eV": -12.8, "upper_mark_eV": -11.9}, "Te 5p": {"electrons_per_atom": 4.6, "centre_eV": -4.08, "lower_mark_eV": -5.3, "upper_mark_eV": -2.7}, "Se 4p": {"electrons_per_atom": 4.6, "centre_eV": -4.97, "lower_mark_eV": -5.8, "upper_mark_eV": -3.8}}, "states_at_the_fermi_level_per_eV_per_atom": 0.33, "mean_states_per_eV_per_atom_in_ranges_from_the_fermi_level": {"−1.5 to 0 eV": 0.22, "−0.3 to 0 eV": 0.28, "0 to 0.3 eV": 0.33, "0 to 1.5 eV": 0.51}, "shares_at_the_fermi_level_percent": {"Y 4d": 83, "Te 5p": 5, "Ge 4p": 5, "Se 4p": 1, "the rest": 5}, "states_at_the_fermi_level_per_eV_per_atom_of_its_element": {"Y 4d": 0.55, "Ge 4s": 0.003, "Ge 4p": 0.092, "Te 5s": 0.003, "Te 5p": 0.072, "Se 4p": 0.049}}, "ground_state": {"method": "r²SCAN+rVV10", "program": "our DFT code", "energy_above_hull_meV_per_atom": 7, "magnetic_order": "none"}, "notes_on_the_results": {"notes": ["Part of Y 4d lies far down, among the s bands, which pull its lower mark down to −8.5 eV, so that isn't given as a value.", "Within 1.5 eV of the Fermi level the density of states, per eV and atom and averaged over about 0.1 eV, is highest (0.78) at the upper end of that range. Within 1.5 eV of the Fermi level it is lowest (0.078) at −0.90 eV."]}, "run_times": {"this_property": ["Our DFT code, r²SCAN+rVV10 single point with density of states (12 atoms, 405 k-points, 2,048-point k-mesh for the density of states): 95 s on 16 vCPUs (AMD EPYC)."]}}